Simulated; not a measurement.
{"formula": "SrTiO3", "space_group": "Imma", "property": "pair of antisites", "of": {"defect": "Sr and Ti on each other's sites", "charge": 0}, "method": {"name": "r²SCAN supercell, relaxed in a fixed cell", "program": "dft", "known_error": "It wasn't checked against measurement; in our tests larger cells changed it by up to 0.52 eV, and may change it by more where the two atoms aren't neighbours or leave their sites."}, "notes": ["Only the neutral defect was calculated, though in a crystal with a gap a charged one may cost less.", "The remaining notes are on the crystal's structure and ground state.", "The gap in r²SCAN is typically 20 to 30% too narrow, by our tests."], "caution": "Some of these results are doubtful; see the notes after them.", "values": {"energy_to_exchange_two_nearby_atoms_eV": null}, "structure": {"cell": {"a": 5.522, "b": 7.805, "c": 5.53}, "sites": [["Sr", "4e", 0, 0.25, 0.5003], ["Ti", "4a", 0, 0, 0], ["O", "4e", 0, 0.25, 0.0228], ["O", "8g", 0.25, 0.5115, 0.25]], "relaxed_in": "r²SCAN", "starting_structure": "a calculated one from the Open Quantum Materials Database"}, "ground_state": {"method": "r²SCAN", "program": "dft", "energy_above_hull_meV_per_atom": 0, "magnetic_order": "none"}, "notes_on_the_results": {"notes": ["Its energy isn't settled. One Sr lies 6.5 Å away, about as far as the supercell reaches, yet its bond to one O, which is 4.4 Å from the defect, goes from 2.88 to 3.19 Å. So the distortion may be that of the defect and its copies together, and a lone one's may differ. In a supercell of 80 atoms that repeats every 11.0 Å, the calculation gave 5.93 eV for the exchange of Sr–Ti (3.38 Å). A lone swap's energy in this crystal may be very different, so nothing here counts as a value. A learned potential (PET-OMat) gave DFT its first guess.", "The remaining notes are on the crystal's structure and ground state.", "The crystal's relaxation began in space group Pnma with 20 atoms in the primitive cell, and ended within 0.03 Å of the higher symmetry of space group Imma."]}, "run_times": {"this_property": ["The learned potential PET-OMat, relaxations of a supercell with an antisite pair (80 atoms, 1 defect position): 2.0 min on 16 vCPUs (AMD EPYC).", "r²SCAN relaxation in a fixed cell, 3 runs (80 atoms, 8 k-points): from 32 s (6 steps) to 60 s (10 steps) on 16 vCPUs (AMD EPYC), summing to 2.4 min.", "r²SCAN single point, 6 runs (80 atoms): from 35 s to 50 s (both of those: 16 k-points) on 16 vCPUs (AMD EPYC), summing to 4.2 min.", "r²SCAN single point, 2 runs (10 atoms): 5 s (64 k-points) and 6 s (128 k-points) on 4 vCPUs (AMD EPYC).", "Together these used 2.3 vCPU-hours.", "Its runs, timed or not, include those on the perfect crystal."]}}